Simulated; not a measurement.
{"material": "amorphous SiO₂/largely crystalline HfO₂ with an oxide layer of 50% Ga and 50% Gd", "family": "dipole layers between amorphous silica and largely crystalline hafnia", "design": {"dopant": "Ga", "codopant": "Gd", "share": 50}, "added_cations_1e14_per_cm2": {"Ga": 3.63, "Gd": 3.63}, "method": "Learned potentials made this structure. NEP89 quenched the two films, and PET-MAD relaxed them, and then, with every mass set to 25 u, melted the middle of the stack at 5000 K, held it at 3200 K for 4.5 ps, cooled it to 1400 K in 9 ps and then to 100 K, and relaxed it. r²SCAN in VASP at 420 eV (PAW, Γ point, dipole correction) then relaxed it for up to 12 steps, towards 0.12 eV/Å. Atoms tagged 0 stayed where the potentials put them, and those tagged 2 moved as one body. A threshold shift is the vacuum step of a blank, which is the same stack with a layer of HfO₂, less this stack's. The learned potential is poor for open 4f shells, so it melted Y in place of Gd, and only the DFT relaxation tells the two apart. There Gd is trivalent, with its 4f electrons held in the core, so their levels are left out of the gap. Our DFT code has no PAW file of Eu, Gd or Yb with 4f in the core, so VASP calculated these cells. The undoped ones are our DFT code's.", "check_against_measurements": "This method missed its check: for six elements, differences between mean shifts were 0.32 V off, where 0.25 was allowed and predicting no change gives 0.44. That supports a large change's direction, and not its size. The other quantities are unchecked. No measured shift was compared for Ga. Measured with Gd alone, in other stacks: about −0.35 V from a cap of unknown dose, though +0.11 V without the gate's silicon overlayer (Caraveo-Frescas et al., Applied Physics Letters, 2012).", "limits": "There is no silicon channel, gate metal or fixed charge, and the layer was put at the interface by hand. The potentials have no explicit long-range electrostatics. PET-MAD's energies favour large dipoles more than r²SCAN's do, so it probably exaggerates differences between layers. The slab's free faces can set its gap. The melt's height is fixed by an assumed volume for each oxide, which the added thickness mostly repeats.", "note": "This is one small glass. Its step scatters from glass to glass by 0.6 to 1.2 V, depending on the layer, so only the mean of many is a prediction. A state's shares are of its weight inside VASP's PAW spheres, and another division would give other shares.", "zero_of_the_shifts": "The blank only adds HfO₂ to HfO₂, which should shift nothing, yet its vacuum step lies 0.26 ± 0.05 V from that of the stack with no layer, for an unknown cause. So the zero of these shifts is unsure by about that much, and those from the blank were mostly more negative than the measured ones. This layer's mean shift is negative from the blank and positive from the stack with no layer, so the calculation doesn't show which way it moves a threshold.", "threshold_shift_of_all_cells_V": {"mean": -0.247, "standard_error": 0.072, "cells": 127, "mean_from_the_stack_with_no_layer": 0.017}, "r2SCAN": {"vacuum_step_hafnia_less_silica_eV": -1.187, "slab_gap_eV": 4.078, "highest_filled_state_shares": {"Si": 0.0, "O": 0.88, "Hf": 0.02, "Ga": 0.04, "Gd": 0.07}, "lowest_empty_state_shares": {"Si": 0.0, "O": 0.15, "Hf": 0.85, "Ga": 0.0, "Gd": 0.0}, "threshold_shift_V": -0.209, "largest_force_left_eV_per_angstrom": 0.17, "dopants": {"Ga": {"effective_coordination_number": 3.89, "oxygen_bond_angstrom": 1.844, "share_of_its_oxygens_on_Si": 0.27, "share_of_its_oxygens_on_Hf": 0.67}, "Gd": {"effective_coordination_number": 4.79, "oxygen_bond_angstrom": 2.234, "share_of_its_oxygens_on_Si": 0.4, "share_of_its_oxygens_on_Hf": 0.65}}, "Si_O_Si_bridges": 42, "oxygens_on_one_Si": 12, "O_O_bonds": 0}, "structure_from_the_learned_potentials": {"cell_angstrom": [10.5, 10.5, 29.0], "elements": "Si O O Si O O O O O O O O O O Si O O O O Si O Si O Si O O O Si O O Si O Si Si O O O O O Si O O Si Si Si Si Si O O O O O O Si Si O O O Si Si Si Si O O O O O O Si Si O O O O Hf O O Hf Hf O O Hf O O O O O Hf Hf O O Hf Hf O O Hf O O O O O Hf O O O Hf Hf Hf O O Hf O O O Hf O O O O O O O O Hf O Hf Hf Hf Hf O O O O O O O O Hf Hf Hf Hf O O O O O O O Ga Gd O O O O O O O Ga O Ga Ga Gd Gd Gd", "tags": "10011111001101001000000010101101100110010001010000011001001111001111100122122122222111111222112121112121222112121222112211221121211122121222111111111111111111111111", "positions_angstrom": [[5.842, 5.626, 9.949], [6.033, 1.217, 6.375], [3.886, 8.082, 8.691], [4.473, 4.268, 12.517], [1.278, 1.322, 11.884], [9.468, 0.681, 12.842], [9.911, 0.431, 10.087], [6.243, 7.187, 10.244], [4.447, 2.524, 8.102], [1.002, 2.716, 5.338], [7.196, 4.825, 10.239], [6.628, 0.474, 13.809], [8.086, 0.843, 8.061], [1.508, 7.935, 9.866], [3.244, 1.565, 8.632], [6.092, 9.52, 7.907], [3.549, 5.116, 13.557], [9.304, 9.105, 8.11], [6.905, 5.936, 6.104], [1.547, 9.244, 5.942], [5.449, 5.414, 8.354], [9.769, 4.477, 8.571], [0.288, 3.91, 7.471], [2.596, 6.413, 6.065], [5.694, 8.814, 15.099], [10.462, 9.365, 5.663], [7.829, 9.423, 10.239], [6.982, 0.121, 7.077], [8.881, 5.965, 16.211], [5.871, 3.943, 13.336], [2.14, 1.703, 5.953], [0.563, 6.492, 11.952], [8.458, 4.387, 16.559], [4.805, 9.402, 8.878], [7.857, 9.764, 6.009], [9.045, 3.277, 9.357], [2.576, 7.922, 12.401], [8.753, 5.523, 7.881], [1.642, 5.239, 5.467], [2.245, 2.569, 11.47], [5.622, 3.816, 6.203], [9.032, 7.354, 6.046], [8.516, 5.862, 6.317], [6.619, 9.4, 13.883], [4.952, 2.414, 6.551], [10.476, 0.375, 11.615], [9.152, 8.893, 6.475], [4.192, 6.049, 6.046], [2.104, 0.169, 5.401], [2.278, 7.878, 5.36], [9.487, 4.816, 5.456], [2.729, 2.122, 10.013], [0.38, 9.257, 11.918], [5.515, 5.344, 6.718], [2.284, 7.912, 8.442], [5.249, 9.571, 10.407], [2.138, 6.531, 7.62], [2.01, 1.713, 7.589], [8.761, 10.24, 9.152], [1.297, 7.94, 11.457], [0.215, 5.027, 11.262], [8.202, 3.67, 10.694], [3.814, 0.082, 8.469], [1.738, 9.137, 7.546], [0.102, 5.327, 9.684], [8.054, 8.759, 14.456], [1.399, 3.962, 11.541], [4.763, 5.056, 11.074], [6.517, 8.668, 10.859], [0.465, 4.179, 5.881], [3.65, 2.209, 5.604], [6.486, 8.624, 12.462], [7.32, 10.014, 23.595], [2.072, 3.003, 23.613], [7.74, 8.011, 19.604], [2.072, 10.008, 23.6], [4.515, 6.5, 23.662], [2.199, 8.219, 19.56], [5.944, 3.004, 22.121], [9.759, 3.007, 23.658], [7.319, 3.011, 23.589], [0.699, 10.009, 22.129], [9.761, 6.511, 23.652], [4.974, 3.332, 16.122], [4.129, 8.648, 17.516], [9.316, 8.348, 16.892], [4.014, 4.711, 17.969], [7.792, 1.13, 19.529], [7.723, 4.74, 19.64], [2.072, 6.511, 23.611], [4.515, 2.998, 23.656], [0.701, 3.01, 22.138], [2.428, 4.946, 19.453], [9.302, 4.364, 11.763], [10.084, 4.758, 21.843], [5.072, 2.928, 18.2], [2.108, 8.256, 21.649], [0.923, 9.965, 19.953], [6.304, 9.946, 20.03], [3.957, 1.239, 17.968], [7.356, 8.258, 21.644], [0.376, 6.691, 16.586], [10.082, 8.26, 21.837], [1.084, 6.53, 20.092], [2.111, 4.761, 21.656], [8.614, 8.259, 23.226], [3.364, 1.251, 23.234], [10.345, 9.929, 17.998], [3.53, 6.706, 19.52], [7.358, 4.766, 21.64], [2.483, 1.264, 19.541], [4.515, 10.001, 23.659], [8.812, 6.397, 19.317], [9.761, 10.009, 23.652], [8.611, 1.258, 23.223], [7.355, 1.259, 21.637], [6.453, 1.193, 18.066], [6.266, 6.428, 19.902], [10.083, 1.262, 21.839], [4.828, 1.252, 21.837], [1.943, 2.51, 15.526], [8.772, 3.042, 19.819], [4.833, 4.755, 21.846], [3.364, 8.25, 23.235], [3.506, 3.03, 19.647], [5.071, 10.132, 18.455], [8.611, 4.758, 23.226], [7.569, 7.638, 16.098], [5.945, 10.004, 22.126], [1.023, 3.025, 19.815], [7.823, 3.701, 15.218], [1.181, 8.252, 17.81], [2.108, 1.263, 21.649], [4.831, 8.252, 21.844], [9.315, 1.216, 18.2], [7.321, 6.51, 23.605], [0.746, 7.805, 14.884], [0.702, 6.509, 22.134], [5.95, 6.505, 22.131], [3.367, 4.752, 23.239], [2.237, 6.659, 13.976], [3.537, 9.959, 19.765], [1.512, 5.345, 17.69], [6.212, 3.13, 19.929], [0.047, 0.115, 16.003], [6.207, 6.132, 15.864], [6.704, 8.241, 17.83], [7.53, 2.425, 11.376], [10.193, 2.772, 18.588], [2.792, 4.258, 15.972], [3.402, 7.034, 15.498], [1.393, 0.93, 17.915], [3.622, 2.882, 12.267], [1.125, 5.412, 15.089], [8.778, 9.702, 19.4], [9.809, 3.787, 17.14], [7.226, 4.376, 17.684], [1.802, 0.851, 16.054], [2.772, 10.095, 15.177], [3.872, 8.806, 15.674], [6.035, 4.42, 15.151], [10.124, 9.501, 14.332], [7.73, 2.186, 13.424], [5.005, 6.622, 17.93]]}, "structure_after_r2SCAN": {"cell_angstrom": [10.5, 10.5, 29.0], "elements": "Si O O Si O O O O O O O O O O Si O O O O Si O Si O Si O O O Si O O Si O Si Si O O O O O Si O O Si Si Si Si Si O O O O O O Si Si O O O Si Si Si Si O O O O O O Si Si O O O O Hf O O Hf Hf O O Hf O O O O O Hf Hf O O Hf Hf O O Hf O O O O O Hf O O O Hf Hf Hf O O Hf O O O Hf O O O O O O O O Hf O Hf Hf Hf Hf O O O O O O O O Hf Hf Hf Hf O O O O O O O Ga Gd O O O O O O O Ga O Ga Ga Gd Gd Gd", "tags": "10011111001101001000000010101101100110010001010000011001001111001111100122122122222111111222112121112121222112121222112211221121211122121222111111111111111111111111", "positions_angstrom": [[5.885, 5.585, 9.935], [6.033, 1.217, 6.375], [3.886, 8.082, 8.691], [4.599, 4.132, 12.446], [1.364, 1.214, 11.886], [9.565, 0.543, 12.829], [9.96, 0.36, 10.095], [6.272, 7.146, 10.234], [4.447, 2.524, 8.102], [1.002, 2.716, 5.338], [7.232, 4.774, 10.24], [6.826, 0.297, 13.912], [8.086, 0.843, 8.061], [1.498, 7.876, 9.845], [3.244, 1.565, 8.632], [6.092, 9.52, 7.907], [3.703, 4.958, 13.515], [9.304, 9.105, 8.11], [6.905, 5.936, 6.104], [1.547, 9.244, 5.942], [5.449, 5.414, 8.354], [9.769, 4.477, 8.571], [0.288, 3.91, 7.471], [2.596, 6.413, 6.065], [5.933, 8.626, 15.182], [10.462, 9.365, 5.663], [7.835, 9.401, 10.244], [6.982, 0.121, 7.077], [9.133, 5.795, 16.095], [6.02, 3.806, 13.213], [2.14, 1.703, 5.953], [0.586, 6.402, 11.957], [8.708, 4.224, 16.435], [4.805, 9.402, 8.878], [7.857, 9.764, 6.009], [9.048, 3.244, 9.302], [2.695, 7.745, 12.293], [8.753, 5.523, 7.881], [1.642, 5.239, 5.467], [2.293, 2.493, 11.486], [5.622, 3.816, 6.203], [9.032, 7.354, 6.046], [8.516, 5.862, 6.317], [6.754, 9.222, 13.897], [4.952, 2.414, 6.551], [10.57, 0.262, 11.603], [9.152, 8.893, 6.475], [4.192, 6.049, 6.046], [2.104, 0.169, 5.401], [2.278, 7.878, 5.36], [9.487, 4.816, 5.456], [2.702, 2.118, 9.993], [0.491, 9.154, 11.91], [5.515, 5.344, 6.718], [2.284, 7.912, 8.442], [5.261, 9.542, 10.405], [2.138, 6.531, 7.62], [2.01, 1.713, 7.589], [8.765, 10.232, 9.161], [1.356, 7.816, 11.437], [0.237, 4.928, 11.282], [8.212, 3.581, 10.654], [3.814, 0.082, 8.469], [1.738, 9.137, 7.546], [0.118, 5.265, 9.71], [8.195, 8.476, 14.296], [1.436, 3.88, 11.58], [4.81, 4.965, 11.028], [6.524, 8.629, 10.854], [0.465, 4.179, 5.881], [3.65, 2.209, 5.604], [6.454, 8.551, 12.454], [7.721, 9.762, 23.425], [2.473, 2.751, 23.442], [8.105, 7.794, 19.453], [2.474, 9.756, 23.43], [4.917, 6.248, 23.491], [2.611, 7.956, 19.385], [6.346, 2.751, 21.951], [10.161, 2.755, 23.488], [7.721, 2.758, 23.418], [1.101, 9.756, 21.958], [10.162, 6.258, 23.482], [5.27, 3.083, 16.002], [4.324, 8.311, 17.568], [9.577, 8.214, 16.686], [4.278, 4.413, 17.848], [8.147, 0.899, 19.37], [8.111, 4.491, 19.489], [2.473, 6.258, 23.441], [4.917, 2.746, 23.486], [1.103, 2.757, 21.967], [2.732, 4.675, 19.31], [9.325, 4.233, 11.748], [10.486, 4.506, 21.673], [5.394, 2.642, 18.061], [2.509, 8.004, 21.478], [1.332, 9.716, 19.784], [6.694, 9.701, 19.878], [4.32, 0.932, 17.825], [7.758, 8.005, 21.473], [0.626, 6.472, 16.503], [10.484, 8.007, 21.667], [1.449, 6.293, 19.933], [2.512, 4.508, 21.485], [9.016, 8.006, 23.055], [3.765, 0.998, 23.064], [10.713, 9.712, 17.877], [3.877, 6.393, 19.451], [7.759, 4.514, 21.469], [2.876, 0.983, 19.397], [4.916, 9.748, 23.489], [9.151, 6.176, 19.08], [10.162, 9.756, 23.481], [9.012, 1.006, 23.052], [7.756, 1.007, 21.467], [6.796, 0.932, 17.937], [6.668, 6.188, 19.786], [10.485, 1.009, 21.668], [5.23, 0.999, 21.667], [2.154, 2.327, 15.334], [9.14, 2.804, 19.658], [5.235, 4.502, 21.676], [3.765, 7.998, 23.064], [3.884, 2.73, 19.511], [5.438, 9.834, 18.33], [9.013, 4.506, 23.056], [7.813, 7.441, 15.991], [6.347, 9.752, 21.956], [1.389, 2.809, 19.666], [8.069, 3.543, 15.098], [1.462, 7.999, 17.701], [2.509, 1.011, 21.479], [5.233, 8.0, 21.673], [9.651, 0.983, 18.04], [7.723, 6.257, 23.434], [1.029, 7.664, 14.845], [1.104, 6.257, 21.964], [6.352, 6.252, 21.961], [3.768, 4.499, 23.069], [2.418, 6.515, 13.899], [3.946, 9.716, 19.675], [1.79, 5.12, 17.567], [6.588, 2.898, 19.757], [0.409, -0.088, 15.916], [6.475, 5.945, 15.712], [6.984, 8.056, 17.735], [7.571, 2.286, 11.274], [10.567, 2.528, 18.414], [3.057, 4.072, 15.836], [3.621, 6.801, 15.407], [1.725, 0.764, 17.795], [3.717, 2.762, 12.211], [1.32, 5.253, 14.983], [9.152, 9.468, 19.246], [10.045, 3.614, 17.038], [7.471, 4.222, 17.562], [2.14, 0.674, 15.914], [3.208, 9.944, 15.136], [4.095, 8.536, 15.712], [6.269, 4.235, 15.031], [10.249, 9.289, 14.319], [7.888, 2.017, 13.346], [5.368, 6.289, 17.875]]}, "run_times": ["melt and quench of 2 cells with the learned potential PET-MAD, 64 runs (164 atoms): 2,057 to 6,006 s each on 4 vCPUs (AMD EPYC, Intel Xeon).", "r²SCAN relaxation in VASP, 128 runs (164 atoms): 803 to 10,857 s each on 16 vCPUs (AMD EPYC, Intel Xeon).", "HSE06 single point in VASP, 4 runs (164 atoms): 1,574 to 2,315 s each on 16 vCPUs (AMD EPYC, Intel Xeon)."]}